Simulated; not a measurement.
{"formula": "Sb2Se3", "space_group": "P2_1/c", "property": "surface energy and band edges", "of": {"face": "(1 1 -2)", "termination": "Se, with Se (out of SbSe) at 0.36 Å, half a plane of Se at 0.56 Å, Sb (out of SbSe) at 0.78 Å and Sb at 1.35 Å beneath it as cut"}, "method": {"name": "r²SCAN+rVV10 on a slab, with HSE06 for the band edges that are marked so", "program": "dft", "known_error": "In our tests on ten faces, ionisation energies were on average 0.4 eV off in HSE06 and 0.8 in r²SCAN, and up to 1.1 and 1.7 too low (MgO), and seven faces' affinities 0.3 and 0.4 eV off on average, and up to 0.9 and 1.2; the surface energy is untested."}, "notes": ["Layers, chains or molecules can stay where the learned potential left them, with forces under the limit, so the outer atoms' moves are unsure.", "The cut isn't flat, but goes round some atoms.", "The slab is bare and stoichiometric. A learned potential (PET-OMat) chose its cut and starting positions, from which r²SCAN+rVV10 relaxed it, with its middle held. A reconstruction may have been missed.", "The values leave out spin–orbit coupling.", "The remaining notes are on the crystal's structure and ground state.", "Without spin–orbit coupling, a narrow gap in r²SCAN+rVV10 of a compound of Sb, Te, Hg or Tl can be too wide as well as too narrow."], "caution": "Some of these results are doubtful; see the notes after them.", "structure": {"cell": {"a": 4.282, "b": 10.232, "c": 13.724, "beta": 107.64}, "sites": [["Sb", "4e", 0.0932, 0.1746, 0.4886], ["Sb", "4e", 0.3639, 0.1816, 0.76], ["Se", "4e", 0.0968, 0.606, 0.6015], ["Se", "4e", 0.3455, 0.0909, 0.345], ["Se", "4e", 0.4089, 0.7021, 0.3798]], "relaxed_in": "r²SCAN+rVV10", "starting_structure": "a calculated one from the Open Quantum Materials Database", "slab": {"atoms": 100, "thickness_A": 18.9, "surface_cell": {"a": 11.09, "b": 13.8, "gamma": 97.1}}}, "values": {"surface_energy_J_per_m2": 0.35, "ionisation_energy_eV": 5.74, "electron_affinity_eV": 4.62, "ionisation_energy_hse06_eV": 5.95, "electron_affinity_hse06_eV": 4.49, "gap_at_face_eV": 1.12, "tensile_surface_stress_averaged_over_directions_N_per_m": -0.2, "outer_atoms_move_out_from_slab_middle_A": {"Se": -0.28}}, "measured": ["Measured on Sb2Se3 (Pnma): electron affinity 4.15 eV.", "Measured on Sb2Se3 (orthorhombic, Pbnm setting, Pnma): ionisation energy 5.13 eV ((100) face, XPS valence band edge and secondary electron cut-off)."], "ground_state": {"method": "r²SCAN+rVV10", "program": "dft", "energy_above_hull_meV_per_atom": 25, "magnetic_order": "none"}, "notes_on_the_results": {"notes": ["The cut breaks 2.6 Sb–Se (2.66 Å) bonds per nm², besides 7.9 Sb–Se (3.22 to 3.49 Å) contacts, for the two new faces together.", "Another cut of this face, which the learned potential puts about as low or lower, wasn't calculated to the end or failed a check.", "The remaining notes are on the crystal's structure and ground state.", "The crystal lies 25 meV per atom above another structure of this formula, a measured one (COD 1537807) in space group Pnma, whose strongest bonds, judged by their lengths, form chains."]}, "run_times": {"this_property": ["The learned potential PET-OMat, first guess at the structure, which DFT may not use (20 atoms): 17 s on 4 vCPUs (AMD EPYC).", "The learned potential PET-OMat, screening and relaxations of candidate slabs, 3 runs (at most 128 atoms): from 2.0 min (1 face) to 6.7 min (14 faces) on 16 vCPUs (AMD EPYC), summing to 11 min.", "r²SCAN+rVV10 relaxation in a fixed cell, 8 runs (cell with vacuum): from 20 s (40 atoms, 8 k-points, 5 steps) to 6.8 min (100 atoms, 6 k-points, 6 steps) on 16 vCPUs, summing to 22 min.", "r²SCAN+rVV10 single point, 12 runs: from 8 s (20 atoms, 30 k-points) to 2.0 min (100 atoms, 7 k-points, cell with vacuum) on 16 vCPUs, summing to 9.3 min.", "r²SCAN+rVV10 single point, 2 runs (20 atoms): 8 s (3 k-points, cell with vacuum) and 17 s (28 k-points) on 4 vCPUs (AMD EPYC).", "r²SCAN+rVV10 single point with band energies, 5 runs: from 11 s (20 atoms, 32 k-points, bands at 1 k-point) to 5.9 min (100 atoms, 7 k-points, bands at 16 k-points, cell with vacuum) on 16 vCPUs (Intel Xeon), summing to 17 min.", "r²SCAN+rVV10 single point with band energies (20 atoms, 12 k-points, bands at 1 k-point): 9 s on 4 vCPUs (AMD EPYC).", "HSE06 single point with band energies (20 atoms, 32 k-points, bands at 4 k-points): 64 s on 32 vCPUs (AMD EPYC).", "HSE06 single point, 3 runs (cell with vacuum): from 41 s (20 atoms, 3 k-points) to 15 min (60 atoms, 4 k-points) on 16 vCPUs (Intel Xeon), summing to 19 min.", "Together these used 22 vCPU-hours.", "These runs were for 4 cuts of its faces together."]}}